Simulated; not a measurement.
{"material": "amorphous SiO₂/largely crystalline HfO₂ with an oxide layer of 50% Ca and 50% Mg, at 10.9×10¹⁴ cations/cm²", "family": "thinner and thicker dipole layers between amorphous silica and largely crystalline hafnia", "design": {"dopant": "Ca", "codopant": "Mg", "share": 50, "cations": 12}, "added_cations_1e14_per_cm2": {"Ca": 5.44, "Mg": 5.44}, "method": "Learned potentials made this structure. NEP89 quenched the two films, and PET-MAD relaxed them, and then, with every mass set to 25 u, melted the middle of the stack at 5000 K, held it at 3200 K for 4.5 ps, cooled it to 1400 K in 9 ps and then to 100 K, and relaxed it. r²SCAN at 500 eV (PAW, Γ point, dipole correction) then relaxed it for up to 12 steps, towards 0.12 eV/Å. Atoms tagged 0 stayed where the potentials put them, and those tagged 2 moved as one body. The undoped stacks' and crystalline oxides' values were calculated beforehand in the DFT code, with the same PAW files. A threshold shift is the vacuum step of a blank, which is the same stack with a layer of HfO₂, less this stack's. The blank's layer has as many cations as this one. What HSE06 adds to the blank is taken from a blank with eight. No cell was tested for whether bonds still join the silica to the hafnia.", "check_against_measurements": "At this dose the method failed its check. With La, Al and Y, mean shifts from the blank were 0.37 V off, where predicting no shift gives 0.29, though the three came out in the measured order. From the stack with no layer, which wasn't the check's zero, they were 0.20 V off. The measured values were interpolated or scaled from other doses, and the other elements and quantities are unchecked at this one. No measured shift was compared for Ca. Measured with Mg alone, in other stacks: −0.2 V (Ritzenthaler et al., ICICDT 2015) and −0.5 V (Sato et al., VLSI Symposium 2008), both at unknown doses.", "limits": "There is no silicon channel, gate metal or fixed charge, and the layer was put at the interface by hand. The potentials have no explicit long-range electrostatics. PET-MAD's energies favour large dipoles more than r²SCAN's do, so it probably exaggerates differences between layers. The slab's free faces can set its gap. The melt's height is fixed by an assumed volume for each oxide, which the added thickness mostly repeats.", "note": "This is one small glass. Its step scatters from glass to glass by 0.6 to 1.2 V, depending on the layer, so only the mean of many is a prediction. A state's shares are as the DFT code divides it among the atoms, and another division would give other shares.", "zero_of_the_shifts": "The blank only adds HfO₂ to HfO₂, which should shift nothing, yet its vacuum step lies 0.41 ± 0.05 V from that of the stack with no layer, for an unknown cause. So the zero of these shifts is unsure by about that much, and those from the blank were mostly more negative than the measured ones.", "threshold_shift_of_all_cells_V": {"mean": -1.0, "standard_error": 0.08, "cells": 127, "mean_from_the_stack_with_no_layer": -0.579}, "r2SCAN": {"vacuum_step_hafnia_less_silica_eV": 1.484, "slab_gap_eV": 2.732, "highest_filled_state_shares": {"O": 0.95, "Si": 0.0, "Hf": 0.04, "Ca": 0.0, "Mg": 0.01}, "lowest_empty_state_shares": {"O": 0.68, "Si": 0.24, "Hf": 0.0, "Ca": 0.07, "Mg": 0.0}, "threshold_shift_V": -2.937, "largest_force_left_eV_per_angstrom": 0.077, "dopants": {"Ca": {"effective_coordination_number": 4.64, "oxygen_bond_angstrom": 2.332, "share_of_its_oxygens_on_Si": 0.58, "share_of_its_oxygens_on_Hf": 0.38}, "Mg": {"effective_coordination_number": 4.83, "oxygen_bond_angstrom": 2.076, "share_of_its_oxygens_on_Si": 0.17, "share_of_its_oxygens_on_Hf": 0.83}}, "Si_O_Si_bridges": 43, "oxygens_on_one_Si": 10, "O_O_bonds": 0}, "structure_from_the_learned_potentials": {"cell_angstrom": [10.5, 10.5, 29.0], "elements": "O Si O Si O O Si Si O Si O Si O O O O Si O O O O Si Si O O O Si O O O O O Si O O O O Si O O O O Si O O Si Si Si O O O Si O O Si O O O O O O Si Si O O O O O Si Si Si Si O O O O O Hf O Hf O Hf O O O O Hf O O O Hf O O O Hf Hf O O O O O Hf O O O Hf O O O O O Hf Hf Hf Hf Hf Hf O O Hf O O O O Hf Hf O Hf O O Hf O Hf O O O O Hf Hf Hf O O O O O O O O O Ca Mg O Ca Mg O Ca O Mg Ca Ca Mg Mg Mg Ca O O O O", "tags": "110001111000001110101000011001101010100010010100000011001001111111111100121211121111221212211211111221221222122112122122212212122222111122121211111111111111111111111111", "positions_angstrom": [[10.062, 9.382, 12.103], [7.06, 2.162, 11.124], [5.775, 4.204, 5.457], [0.482, 7.724, 6.1], [7.397, 4.171, 7.467], [2.638, 3.501, 9.813], [5.642, 10.098, 11.194], [3.958, 6.817, 11.406], [3.331, 3.206, 12.479], [7.151, 4.893, 6.02], [1.87, 5.605, 8.335], [2.647, 4.184, 8.346], [4.549, 8.046, 6.358], [10.038, 4.964, 7.332], [7.073, 2.573, 9.562], [7.07, 5.402, 10.522], [6.409, 6.637, 9.745], [0.224, 9.252, 5.556], [7.78, 7.595, 9.493], [6.677, 8.81, 7.471], [5.795, 1.231, 11.433], [1.114, 0.074, 6.008], [10.056, 5.0, 5.7], [2.691, 8.866, 8.261], [0.391, 0.531, 7.376], [3.976, 5.265, 10.949], [2.864, 4.139, 11.31], [0.072, 7.45, 7.676], [1.223, 1.496, 5.227], [10.264, 5.974, 9.892], [1.382, 4.852, 11.691], [8.544, 4.627, 5.196], [2.925, 9.039, 9.871], [0.797, 4.043, 5.22], [3.74, 7.012, 12.928], [3.434, 2.932, 5.511], [6.832, 9.924, 9.983], [5.918, 7.465, 6.989], [4.088, 4.281, 7.61], [10.306, 6.548, 5.218], [9.616, 6.855, 15.766], [8.363, 1.619, 7.562], [0.286, 5.98, 8.356], [10.118, 3.342, 10.489], [2.669, 10.062, 6.062], [7.522, 4.995, 12.06], [9.507, 0.617, 8.184], [7.537, 9.067, 8.816], [5.611, 6.534, 8.281], [2.092, 7.518, 6.048], [8.942, 9.605, 8.289], [4.738, 3.371, 6.414], [8.497, 1.538, 11.63], [9.943, 0.916, 9.66], [7.131, 2.637, 7.951], [1.788, 3.089, 7.474], [9.17, 5.127, 12.085], [5.706, 2.26, 7.184], [6.842, 6.506, 6.052], [6.979, 5.649, 13.383], [4.227, 9.858, 10.358], [9.958, 1.813, 10.97], [0.392, 7.136, 16.68], [5.42, 7.363, 10.787], [1.972, 9.965, 13.252], [2.85, 7.54, 10.448], [5.829, 9.43, 12.622], [1.55, 9.684, 10.494], [0.996, 10.113, 12.031], [10.396, 4.806, 11.104], [1.808, 2.898, 5.836], [3.081, 8.616, 6.696], [0.27, 0.549, 18.131], [2.035, 9.123, 23.8], [1.914, 8.101, 19.669], [5.535, 9.121, 23.796], [4.069, 8.414, 18.309], [0.184, 6.933, 19.694], [7.42, 5.166, 18.031], [3.786, 2.724, 23.362], [3.633, 0.554, 18.403], [3.906, 2.05, 19.711], [8.752, 3.043, 16.475], [3.781, 3.102, 17.857], [3.788, 4.193, 21.971], [7.288, 4.192, 21.98], [5.435, 4.668, 17.721], [2.044, 6.68, 23.745], [5.456, 0.412, 16.564], [0.285, 4.196, 21.984], [7.285, 2.719, 23.367], [3.55, 5.705, 17.956], [5.566, 0.344, 20.118], [9.035, 6.679, 23.752], [3.604, 6.797, 19.645], [0.366, 1.875, 19.704], [2.287, 10.305, 16.426], [5.456, 5.927, 19.888], [2.016, 5.576, 20.154], [2.039, 3.872, 23.792], [7.29, 1.467, 21.781], [3.471, 1.496, 16.498], [3.794, 6.721, 21.786], [0.278, 1.47, 21.786], [0.441, 5.937, 17.872], [5.538, 5.31, 22.268], [0.283, 9.442, 21.986], [7.288, 6.72, 21.79], [6.895, 1.134, 14.379], [3.784, 9.441, 21.98], [9.034, 3.871, 23.8], [7.333, 1.886, 19.838], [10.42, 1.858, 16.4], [3.787, 7.972, 23.373], [1.95, 9.707, 18.407], [0.285, 7.975, 23.38], [9.036, 5.312, 22.276], [7.325, 0.791, 18.195], [5.537, 1.428, 23.732], [7.286, 7.972, 23.376], [3.784, 1.466, 21.78], [9.083, 8.093, 19.664], [7.288, 9.439, 21.982], [5.537, 6.677, 23.746], [5.534, 9.864, 18.284], [0.284, 2.724, 23.37], [8.997, 0.278, 20.114], [5.536, 0.055, 22.263], [0.288, 6.722, 21.794], [9.034, 9.123, 23.804], [2.034, 0.059, 22.269], [5.533, 3.869, 23.793], [8.899, 9.662, 18.373], [7.09, 8.659, 18.216], [9.216, 5.532, 20.143], [9.002, 2.859, 19.788], [2.034, 1.432, 23.737], [9.034, 0.059, 22.27], [7.224, 1.646, 16.27], [2.039, 5.312, 22.27], [1.839, 2.489, 15.938], [9.032, 1.428, 23.743], [10.313, 1.604, 14.428], [5.716, 3.041, 19.528], [4.414, 8.676, 15.234], [5.984, 3.285, 16.203], [5.504, 6.008, 16.166], [8.896, 0.237, 16.304], [1.871, 7.42, 16.028], [1.935, 1.9, 13.758], [3.911, 7.209, 16.573], [1.826, 0.27, 20.156], [8.888, 0.07, 13.964], [9.234, 4.327, 18.468], [0.175, 8.499, 17.695], [10.083, 8.345, 10.206], [0.707, 1.264, 11.817], [7.47, 6.638, 19.608], [5.31, 2.971, 13.845], [7.874, 5.394, 15.797], [5.274, 10.342, 14.538], [2.507, 8.991, 14.925], [2.024, 4.316, 18.388], [5.567, 7.304, 14.023], [4.003, 1.36, 14.566], [2.131, 2.88, 19.951], [6.934, 3.454, 12.093], [0.38, 3.185, 18.087]]}, "structure_after_r2SCAN": {"cell_angstrom": [10.5, 10.5, 29.0], "elements": "O Si O Si O O Si Si O Si O Si O O O O Si O O O O Si Si O O O Si O O O O O Si O O O O Si O O O O Si O O Si Si Si O O O Si O O Si O O O O O O Si Si O O O O O Si Si Si Si O O O O O Hf O Hf O Hf O O O O Hf O O O Hf O O O Hf Hf O O O O O Hf O O O Hf O O O O O Hf Hf Hf Hf Hf Hf O O Hf O O O O Hf Hf O Hf O O Hf O Hf O O O O Hf Hf Hf O O O O O O O O O Ca Mg O Ca Mg O Ca O Mg Ca Ca Mg Mg Mg Ca O O O O", "tags": "110001111000001110101000011001101010100010010100000011001001111111111100121211121111221212211211111221221222122112122122212212122222111122121211111111111111111111111111", "positions_angstrom": [[10.153, 9.638, 12.093], [7.022, 2.285, 11.14], [5.775, 4.204, 5.457], [0.482, 7.724, 6.1], [7.397, 4.171, 7.467], [2.592, 3.469, 9.79], [5.644, 10.226, 11.101], [3.943, 6.882, 11.346], [3.443, 3.518, 12.398], [7.151, 4.893, 6.02], [1.87, 5.605, 8.335], [2.647, 4.184, 8.346], [4.549, 8.046, 6.358], [10.038, 4.964, 7.332], [7.083, 2.656, 9.556], [7.027, 5.463, 10.523], [6.384, 6.69, 9.742], [0.224, 9.252, 5.556], [7.77, 7.616, 9.5], [6.677, 8.81, 7.471], [5.753, 1.347, 11.33], [1.114, 0.074, 6.008], [10.056, 5.0, 5.7], [2.691, 8.866, 8.261], [0.391, 0.531, 7.376], [3.774, 5.462, 10.574], [2.833, 4.286, 11.193], [0.072, 7.45, 7.676], [1.223, 1.496, 5.227], [10.242, 6.061, 9.874], [1.319, 4.886, 11.629], [8.544, 4.627, 5.196], [2.917, 9.2, 9.863], [0.797, 4.043, 5.22], [3.904, 6.731, 12.887], [3.434, 2.932, 5.511], [6.853, 9.997, 9.927], [5.918, 7.465, 6.989], [4.088, 4.281, 7.61], [10.306, 6.548, 5.218], [9.523, 7.462, 15.646], [8.363, 1.619, 7.562], [0.286, 5.98, 8.356], [9.98, 3.477, 10.36], [2.669, 10.062, 6.062], [7.486, 5.114, 12.069], [9.507, 0.617, 8.184], [7.537, 9.067, 8.816], [5.611, 6.534, 8.281], [2.092, 7.518, 6.048], [8.942, 9.605, 8.289], [4.738, 3.371, 6.414], [8.469, 1.67, 11.624], [9.888, 0.977, 9.654], [7.131, 2.637, 7.951], [1.788, 3.089, 7.474], [9.135, 5.233, 12.082], [5.706, 2.26, 7.184], [6.842, 6.506, 6.052], [6.912, 5.825, 13.345], [4.26, 10.001, 10.218], [9.895, 1.959, 10.907], [0.286, 7.758, 16.586], [5.368, 7.47, 10.705], [2.102, 10.34, 13.116], [2.777, 7.807, 10.658], [5.832, 9.559, 12.517], [1.562, 9.945, 10.398], [1.055, 10.419, 11.955], [10.327, 4.882, 11.071], [1.808, 2.898, 5.836], [3.081, 8.616, 6.696], [0.219, 1.187, 18.022], [1.97, 9.822, 23.697], [1.867, 8.765, 19.536], [5.47, 9.82, 23.693], [4.038, 9.031, 18.195], [0.134, 7.608, 19.615], [7.38, 5.695, 17.915], [3.721, 3.423, 23.259], [3.579, 1.185, 18.299], [3.816, 2.687, 19.622], [8.712, 3.542, 16.099], [3.706, 3.729, 17.74], [3.723, 4.892, 21.868], [7.222, 4.891, 21.877], [5.374, 5.248, 17.672], [1.979, 7.379, 23.641], [5.394, 0.904, 16.46], [0.22, 4.895, 21.88], [7.22, 3.418, 23.263], [3.498, 6.318, 17.868], [5.498, 1.028, 20.023], [8.97, 7.378, 23.648], [3.548, 7.445, 19.541], [0.281, 2.532, 19.599], [2.24, 10.924, 16.315], [5.408, 6.578, 19.743], [1.942, 6.251, 20.035], [1.974, 4.571, 23.689], [7.224, 2.166, 21.677], [3.462, 2.114, 16.406], [3.729, 7.421, 21.683], [0.213, 2.169, 21.682], [0.321, 6.575, 17.784], [5.473, 6.01, 22.165], [0.218, 10.141, 21.883], [7.223, 7.419, 21.686], [6.881, 1.501, 14.276], [3.719, 10.14, 21.876], [8.968, 4.57, 23.697], [7.269, 2.566, 19.736], [10.405, 2.407, 16.262], [3.722, 8.672, 23.27], [1.888, 10.366, 18.312], [0.22, 8.674, 23.276], [8.97, 6.011, 22.173], [7.25, 1.436, 18.092], [5.472, 2.127, 23.629], [7.221, 8.671, 23.273], [3.719, 2.166, 21.677], [9.078, 8.81, 19.604], [7.223, 10.138, 21.878], [5.472, 7.376, 23.642], [5.48, 10.49, 18.238], [0.219, 3.423, 23.267], [8.943, 0.991, 20.0], [5.471, 0.754, 22.16], [0.222, 7.421, 21.691], [8.968, 9.822, 23.701], [1.969, 0.758, 22.166], [5.468, 4.569, 23.69], [8.841, 10.323, 18.303], [7.032, 9.276, 18.192], [9.135, 6.243, 20.038], [8.935, 3.545, 19.687], [1.969, 2.131, 23.634], [8.969, 0.758, 22.166], [7.183, 2.152, 16.131], [1.974, 6.011, 22.167], [1.807, 3.052, 15.776], [8.967, 2.128, 23.64], [10.364, 1.885, 14.324], [5.629, 3.696, 19.418], [4.323, 9.12, 15.043], [5.907, 3.768, 16.144], [5.466, 6.524, 16.058], [8.842, 0.762, 16.256], [1.774, 7.984, 15.93], [1.951, 2.283, 13.662], [3.854, 7.758, 16.478], [1.781, 0.955, 20.037], [8.881, 0.371, 14.017], [9.222, 5.042, 18.452], [0.098, 9.141, 17.55], [10.161, 8.449, 10.312], [0.72, 1.546, 11.707], [7.4, 7.337, 19.517], [5.235, 3.642, 13.878], [7.878, 5.822, 15.722], [5.211, 10.815, 14.476], [2.438, 9.558, 14.915], [1.945, 4.961, 18.292], [5.535, 7.645, 13.991], [4.009, 1.901, 14.49], [2.046, 3.547, 19.818], [6.887, 3.585, 12.09], [0.277, 3.813, 17.921]]}, "run_times": ["melt and quench of 2 cells with the learned potential PET-MAD, 64 runs (168 atoms): 3,122 to 6,261 s each on 4 vCPUs (AMD EPYC, Intel Xeon).", "r²SCAN relaxation, 127 runs (168 atoms): 114 to 1,164 s each on 16 vCPUs (AMD EPYC, Intel Xeon).", "HSE06 single point, 4 runs (168 atoms): 612 to 856 s each on 16 vCPUs (AMD EPYC, Intel Xeon)."]}